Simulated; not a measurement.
{"formula": "Cs3AcAs2O6", "space_group": "P-3m1", "property": "Bader charges", "method": {"name": "r²SCAN, with Bader's analysis of the density", "program": "our DFT code", "known_error": "In our tests on over 100 crystals, our DFT code's and VASP's mean charges of an element differed by 0.01 e in the median, and by about 0.3 e at most, in perchlorates, where our DFT code's match a calculation with all the electrons."}, "notes": ["A Bader charge is not an oxidation state: in a salt it's usually smaller, and in an alloy it also counts how the atoms share the space.", "Our own script averages the atoms' charges, and gives any maximum of the density on a bond between two like atoms of a non-metal or metalloid to those atoms.", "The values leave out spin–orbit coupling.", "The remaining notes are on the crystal's structure and ground state.", "The gap in r²SCAN is typically 20 to 30% too narrow, by our tests."], "structure": {"cell": {"a": 6.299, "c": 7.921}, "sites": [["Cs", "1a", 0, 0, 0], ["Cs", "2d", "1/3", "2/3", 0.3168], ["Ac", "1b", 0, 0, 0.5], ["As", "2d", "1/3", "2/3", 0.7796], ["O", "6i", 0.188, 0.812, 0.6803]], "relaxed_in": "r²SCAN", "starting_structure": "a calculated one from the Alexandria database"}, "values": {"mean_charges_e": {"Cs": 0.83, "Ac": 2.33, "As": 1.62, "O": -1.35}, "mean_basin_volumes_Å3": {"Cs": 35.4, "Ac": 21.6, "As": 23.3, "O": 16.3}}, "ground_state": {"method": "r²SCAN", "program": "our DFT code", "energy_above_hull_meV_per_atom": 0, "magnetic_order": "none"}, "run_times": {"this_property": ["Our DFT code, r²SCAN single point with Bader charges (12 atoms, 144 k-points): 27 s on 4 vCPUs (Intel Xeon)."]}}